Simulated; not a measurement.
{"formula": "SrNb(PO4)2", "space_group": "C2/m", "property": "Bader charges", "method": {"name": "r²SCAN, with Bader's analysis of the density", "program": "our DFT code", "known_error": "In our tests on over 100 crystals, our DFT code's and VASP's mean charges of an element differed by 0.01 e in the median, and by about 0.3 e at most, in perchlorates, where our DFT code's match a calculation with all the electrons."}, "notes": ["Sites are numbered by element in the order of the structure's list, and are given only where an element's atoms differ by 0.05 e or more.", "A Bader charge is not an oxidation state: in a salt it's usually smaller, and in an alloy it also counts how the atoms share the space.", "Our own script averages the atoms' charges, and gives any maximum of the density on a bond between two like atoms of a non-metal or metalloid to those atoms.", "The remaining notes are on the crystal's structure and ground state.", "r²SCAN can choose the wrong magnetic order, or give one to a crystal that really has none."], "caution": "The crystal's structure or ground state is in some doubt; see the notes after the results.", "structure": {"cell": {"a": 8.212, "b": 5.306, "c": 7.539, "beta": 93.9}, "sites": [["Sr", "2a", 0, 0, 0], ["Nb", "2c", 0, 0, 0.5], ["P", "4i", 0.3657, 0, 0.7266], ["O", "4i", 0.2338, 0, 0.5688], ["O", "4i", 0.2976, 0, 0.9067], ["O", "8j", 0.0306, 0.2596, 0.2952]], "relaxed_in": "r²SCAN", "starting_structure": "a calculated one from the Alexandria database"}, "values": {"mean_charges_e": {"Sr": 1.73, "Nb": 2.62, "P": 3.88, "O": -1.51}, "charges_of_unlike_sites_e": {"O1": -1.45, "O2": -1.57, "O3": -1.52}, "mean_basin_volumes_Å3": {"Sr": 17.9, "Nb": 10.5, "P": 2.8, "O": 16.0}}, "ground_state": {"method": "r²SCAN", "program": "our DFT code", "energy_above_hull_meV_per_atom": 33, "magnetic_order": "antiferromagnetic"}, "notes_on_the_results": {"notes": ["The remaining notes are on the crystal's structure and ground state.", "Without a U, the gap in r²SCAN of a compound with moments on an open d shell can be several times too narrow."]}, "run_times": {"this_property": ["Our DFT code, r²SCAN single point with Bader charges (24 atoms, 128 k-points, spin-polarised): 43 s on 16 vCPUs (AMD EPYC)."]}}